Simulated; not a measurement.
{"formula": "BiMg2IrO8", "space_group": "Cmmm", "property": "magnetic ground state among collinear orders", "method": {"name": "r²SCAN", "program": "dft", "known_error": "On oxides and halides that come out as metals without a U in our tests, it told rightly whether a magnet has a net moment or is an antiferromagnet in 25 of 44, and gave moments to 32 of 38 that have no magnetic order. Its competing phases and elements may have used one too. Put on one zero, their energies agreed within 0.13 meV per atom in nine of ten, but about one magnetic run in fifty ended in another state."}, "notes": ["The values leave out spin–orbit coupling."], "caution": "Some of these results are doubtful; see the notes after them.", "values": {"magnetic_order": "none", "kind_of_order_is_decided_in_this_method": true, "net_moment_μB_per_formula_unit": 0.0}, "structure": {"cell": {"a": 6.496, "b": 6.665, "c": 6.417}, "sites": [["Bi", "2a", 0, 0, 0], ["Mg", "4l", 0, 0.5, 0.2494], ["Ir", "2d", 0, 0, 0.5], ["O", "4g", 0.3101, 0, 0], ["O", "4h", 0.2791, 0, 0.5], ["O", "8n", 0, 0.1932, 0.2766]], "relaxed_in": "r²SCAN", "starting_structure": "a calculated one from the Alexandria database"}, "ground_state": {"method": "r²SCAN", "program": "dft", "energy_above_hull_meV_per_atom": 62}, "notes_on_the_results": {"notes": ["No lower state came from starting with parallel or opposed spins.", "The ground state's bands, in r²SCAN, touch or overlap only slightly, and that functional can close a real gap."]}}